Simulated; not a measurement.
{"formula": "Sc2Ir", "space_group": "Fd-3m", "property": "Raman spectrum", "method": {"name": "harmonic modes at Γ, from force constants by perturbation theory in r²SCAN", "program": "The DFT code, with our own scripts for the modes and their symmetries", "known_error": "In our tests on 8 metals, half of 23 measured Raman lines were met within 2.1%, but three were 13 to 15% off."}, "notes": ["The lines' areas aren't calculated.", "The k-points can move a metal's low modes far: in our tests a denser mesh raised one by half in one metal, and made a large imaginary one real in another.", "The values leave out spin–orbit coupling.", "The remaining notes are on the crystal's structure and ground state.", "A real form can lie above another if it is made at high pressure or temperature. DFT can also misrank two forms, as r²SCAN puts rutile above anatase, and hcp Co above bcc."], "caution": "Some of these results are doubtful; see the notes after them.", "structure": {"origin_choice": 2, "cell": {"a": 12.273}, "sites": [["Sc", "16c", 0, 0, 0], ["Sc", "48f", 0.4367, 0.125, 0.125], ["Ir", "32e", 0.2156, 0.2156, 0.2156]], "relaxed_in": "r²SCAN", "starting_structure": "a calculated one from the Materials Project"}, "values": {"lines_allowed_by_symmetry": 9, "strongest_line_cm-1": null, "strongest_line_percent_of_area": null, "strongest_line_efficiency_1e-9_per_cm_per_sr": null, "total_efficiency_1e-9_per_cm_per_sr": null, "lines": [{"frequency_cm-1": 83, "symmetry": "Eg", "kinetic_energy_and_motion": "Ir 97%"}, {"frequency_cm-1": 87, "symmetry": "T2g", "kinetic_energy_and_motion": "Ir 98%"}, {"frequency_cm-1": 100, "symmetry": "A1g", "kinetic_energy_and_motion": "Ir 100%"}, {"frequency_cm-1": 108, "symmetry": "T2g", "kinetic_energy_and_motion": "Ir 98%"}, {"frequency_cm-1": 147, "symmetry": "Eg", "kinetic_energy_and_motion": "Sc 97%"}, {"frequency_cm-1": 168, "symmetry": "T2g", "kinetic_energy_and_motion": "Sc 97%"}, {"frequency_cm-1": 206, "symmetry": "T2g", "kinetic_energy_and_motion": "Sc 100%"}, {"frequency_cm-1": 224, "symmetry": "A1g", "kinetic_energy_and_motion": "Sc 100%"}, {"frequency_cm-1": 257, "symmetry": "T2g", "kinetic_energy_and_motion": "Sc 99%"}], "optical_modes_by_where_symmetry_allows_them": {"Raman": "2A1g + 2Eg + 5T2g", "infrared": "6T1u", "neither Raman nor infrared": "3A2u + 3Eu + 3T1g + 4T2u"}}, "ground_state": {"method": "r²SCAN", "program": "dft", "energy_above_hull_meV_per_atom": 49, "magnetic_order": "none"}, "notes_on_the_results": {"notes": ["In r²SCAN the crystal has no gap, so any laser would be in resonance.", "A separate calculation of its harmonic spectrum, by frozen waves, found no imaginary mode at its own wavevectors.", "The remaining notes are on the crystal's structure and ground state.", "Another structure of this formula, one built by analogy in space group I4/mcm, lies 23 meV per atom below the crystal."]}, "run_times": {"this_property": ["r²SCAN DFPT Γ-point phonons with their ground state (24 atoms, 6×6×6 k-mesh): 42 min on 16 vCPUs (AMD EPYC)."]}}